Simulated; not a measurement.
{"conductor": "IrAl (CsCl type)", "space_group": "Pm-3m (221)", "shape": "a free-standing wire along [110]", "atoms_in_the_bare_cut's_repeat": "Al4Ir4", "nominal_diameter_nm_at_r²SCAN's_lattice": 0.57, "series": ["The wires of IrAl (CsCl type) along [110]"], "about": "The ballistic conductance counts the channels that are open along the current, with the atoms at rest. It's the most that this perfect periodic structure could pass, with ideal contacts, and isn't a resistivity: a real line conducts far less once it's longer than a mean free path, and roughness can scatter its surface's states most.", "method": "Plane-wave PAW DFT in VASP, in r²SCAN, PBEsol, RPBE and PBEsol+SOC, at 450 eV, with the datasets Al and Ir, about 11 Å of vacuum and no dipole correction. The structure is r²SCAN's, and in PBEsol and RPBE it's scaled evenly to that method's own bulk volume, without being relaxed again. PBEsol+SOC adds spin–orbit coupling to PBEsol's converged potential, without further self-consistency. The self-consistent run, which gives the work function, has a Gaussian smearing of 0.06 eV, and k-points that span 60 Å or more. In its fixed potential we took the bands and their slopes at 60 k-points in r²SCAN, on a mesh that is 4 times as fine near the Fermi level. Our own script then continued each level linearly across its cell of that mesh, found the chemical potential at 300 K, and averaged the number of open channels over the electrons' energies. The bulk's values are calculated likewise, along the same direction. The nominal diameter and cross-section are those of a cylinder that holds the conductor's atoms at the bulk's mean volume for an atom. The excess energy is at 0 K, over as much of the bulk crystal as its atoms make. 1 fΩ m² is 10⁻¹⁵ Ω m², and one quantum is 77.5 µS.", "structure_found_by": "Of the round cuts of about this diameter through the crystal, we took the one that breaks the fewest bonds for its girth and keeps near the formula, by a count of bonds and not by DFT. It keeps r²SCAN's bulk lattice along its axis, in the shortest repeat. PBEsol relaxed all its atoms, both as cut and from a shaken start with no symmetry. The shaken one ended no lower, to within 5 meV, so r²SCAN then relaxed the other. Longer repeats and other packings weren't searched, so it needn't be the lowest form, and a real wire might reconstruct or break up. r²SCAN's relaxation has 0.1 eV of smearing, and k-points that span 40 Å or more. With those it also tried a start with parallel moments and one with mixed signs. No moment of 0.1 μB stayed that lowers the cell by 3 meV, so the final runs start with no spin. r²SCAN was also searched again with its final run's settings, from parallel and mixed moments, and the lowest settled state is taken if it's over 3 meV lower, in that method alone and with no further relaxation.", "tests": "Our sums gave free electrons' exact conductance within 1% in one, two and three dimensions, but they can miscount at a node or a small gap, usually upwards, unless the mesh there is very fine. Several metals' bulk conductances are within about 1% of those that a second code, our DFT code, gave by another method, and CoSi's and CuAl2's within 3%. A finer mesh moved most tested bulks' by at most about 1%. In six wires, of Cu, Ru, Mo, NiAl, CoSi and NbAs, a cutoff of 600 eV, 5 Å more vacuum or denser k-points in the self-consistent run moved r²SCAN's conductance by at most 1.3%, its excess energy by 0.2% and its work function by 0.09 eV (2%). Two other settings matter more. ", "lab_check": "The conductance hasn't been checked against measurements. The work functions missed our check, on 24 clean faces of ten elements, in films of 1.5 nm or more, against Derry, Kern and Worth's recommended values (as arXiv:1902.07811 quotes them). On average r²SCAN's were 0.28 eV (5.9%) off, PBEsol's 0.20 eV (4.2%) and RPBE's 0.41 eV (8.7%), mostly too low, where our mark was 5%. Their changes between faces were 38 to 43% off, against a mark of 35%, though about 89% had the right sign.", "doubts": ["Some of these results are doubtful; see the notes after them."], "results": {"r²SCAN": {"ballistic_conductance_along": {"[110]": {"in_quanta_of_2e2_over_h": 0.0537, "per_area_of_the_cross_section_per_fOhm_m2": 0.0164, "the_bulk's_per_fOhm_m2": 0.306, "over_the_bulk's": 0.0536, "quanta_with_the_chemical_potential_shifted_by_eV": {"-0.2": 2.12, "-0.1": 0.691, "+0.1": 1.03, "+0.2": 3.46}, "conductivity_over_the_bulk's_if_all_states_had_one_lifetime": 0.0125}}, "gap_eV": 0.23, "density_of_states_at_the_chemical_potential_per_eV_and_atom_of_the_conductor": 0.0318, "the_bulk's_density_of_states": 0.181, "work_function_eV": 4.64, "excess_energy_eV_per_atom": 1.71, "excess_energy_per_nominal_surface_J_m2": 2.9}, "PBEsol": {"lengths_scaled_by": 0.9989, "ballistic_conductance_along": {"[110]": {"in_quanta_of_2e2_over_h": 0.127, "per_area_of_the_cross_section_per_fOhm_m2": 0.0388, "the_bulk's_per_fOhm_m2": 0.321, "over_the_bulk's": 0.121, "quanta_with_the_chemical_potential_shifted_by_eV": {"-0.2": 2.05, "-0.1": 1.11, "+0.1": 1.69, "+0.2": 3.7}, "conductivity_over_the_bulk's_if_all_states_had_one_lifetime": 0.0279}}, "gap_eV": 0.19, "density_of_states_at_the_chemical_potential_per_eV_and_atom_of_the_conductor": 0.0755, "the_bulk's_density_of_states": 0.194, "work_function_eV": 4.63, "excess_energy_eV_per_atom": 1.725, "excess_energy_per_nominal_surface_J_m2": 2.93}, "RPBE": {"lengths_scaled_by": 1.0122, "ballistic_conductance_along": {"[110]": {"in_quanta_of_2e2_over_h": 0.154, "per_area_of_the_cross_section_per_fOhm_m2": 0.046, "the_bulk's_per_fOhm_m2": 0.321, "over_the_bulk's": 0.143, "quanta_with_the_chemical_potential_shifted_by_eV": {"-0.2": 2.26, "-0.1": 1.23, "+0.1": 1.82, "+0.2": 3.7}, "conductivity_over_the_bulk's_if_all_states_had_one_lifetime": 0.0322}}, "gap_eV": 0.18, "density_of_states_at_the_chemical_potential_per_eV_and_atom_of_the_conductor": 0.0964, "the_bulk's_density_of_states": 0.21, "work_function_eV": 4.48, "excess_energy_eV_per_atom": 1.455, "excess_energy_per_nominal_surface_J_m2": 2.41}, "PBEsol+SOC": {"lengths_scaled_by": 0.9989, "ballistic_conductance_along": {"[110]": {"in_quanta_of_2e2_over_h": 0.583, "per_area_of_the_cross_section_per_fOhm_m2": 0.179, "the_bulk's_per_fOhm_m2": 0.307, "over_the_bulk's": 0.583, "quanta_with_the_chemical_potential_shifted_by_eV": {"-0.2": 2.96, "-0.1": 2.27, "+0.1": 1.34, "+0.2": 2.56}, "conductivity_over_the_bulk's_if_all_states_had_one_lifetime": 0.235}}, "gap_eV": 0.07, "density_of_states_at_the_chemical_potential_per_eV_and_atom_of_the_conductor": 0.237, "the_bulk's_density_of_states": 0.198}}, "agreement_on_the_conductance_per_area": {"[110]": {"range_across_methods_as_percent_of_their_mean": 232, "it_is": "below the bulk's in every method"}}, "inside_the_wire": {"about": "In r²SCAN.", "a_bond_joins_atoms_of_the_ideal_cut_within_A": 3.11, "percent_of_the_bulk's_bonds_lost": 46, "mean_change_in_a_bond's_length_percent": -2.0, "widest_distance_across_between_nuclei_A": 4.2, "percent_of_atoms_that_lost_a_bond": 100}, "structure_in_r²SCAN": {"repeat_A": [[4.2342, 0.0, 0.0]], "currents'_directions": {"[110]": [1.0, 0.0, 0.0]}, "atoms_A": [["Ir", 0.0, 2.914, 6.236], ["Al", 2.117, 2.541, 7.579], ["Ir", 2.117, 5.086, 6.236], ["Al", 0.0, 5.459, 7.579], ["Al", 2.117, 2.975, 4.976], ["Ir", 0.0, 3.463, 8.922], ["Al", 0.0, 5.025, 4.975], ["Ir", 2.117, 4.537, 8.922]]}, "notes_on_the_results": {"doubts": ["In r²SCAN, PBEsol, RPBE and PBEsol+SOC it has a gap, so only thermal carriers conduct, and their number is very unsure, as these functionals usually underestimate gaps. The work function is then counted from within that gap."]}, "run_times": ["r²SCAN relaxation of a bulk crystal, in VASP, 2 runs (2 atoms): 14 to 30 s each on 16 vCPUs (AMD EPYC, Intel Xeon).", "r²SCAN bands of a bulk crystal, in VASP (2 atoms): 259 s on 16 vCPUs (AMD EPYC).", "PBEsol relaxation of a bulk crystal, in VASP, 2 runs (2 atoms): 6 to 9 s each on 16 vCPUs (AMD EPYC, Intel Xeon).", "PBEsol bands of a bulk crystal, in VASP (2 atoms): 107 s on 16 vCPUs (AMD EPYC).", "RPBE relaxation of a bulk crystal, in VASP, 2 runs (2 atoms): 5 to 11 s each on 16 vCPUs (Intel Xeon).", "RPBE bands of a bulk crystal, in VASP (2 atoms): 81 s on 16 vCPUs (AMD EPYC).", "PBEsol bands with spin–orbit coupling of a bulk crystal, in VASP (2 atoms): 202 s on 16 vCPUs (Intel Xeon).", "PBEsol relaxation of a wire, in VASP, 2 runs (8 atoms): 152 to 226 s each on 16 vCPUs (AMD EPYC, Intel Xeon).", "r²SCAN relaxation of a wire, in VASP (8 atoms): 160 s on 16 vCPUs (AMD EPYC).", "r²SCAN single point of a wire, in VASP, 4 runs (8 atoms): 160 to 251 s each on 16 vCPUs (AMD EPYC, Intel Xeon).", "r²SCAN bands of a wire, in VASP (8 atoms): 236 s on 16 vCPUs (AMD EPYC).", "r²SCAN single point of a bulk crystal, in VASP (2 atoms): 93 s on 16 vCPUs (AMD EPYC).", "PBEsol bands of a wire, in VASP (8 atoms): 204 s on 16 vCPUs (AMD EPYC).", "PBEsol single point of a bulk crystal, in VASP (2 atoms): 51 s on 16 vCPUs (AMD EPYC).", "RPBE bands of a wire, in VASP (8 atoms): 170 s on 16 vCPUs (AMD EPYC).", "RPBE single point of a bulk crystal, in VASP (2 atoms): 39 s on 16 vCPUs (Intel Xeon).", "PBEsol bands with spin–orbit coupling of a wire, in VASP (8 atoms): 653 s on 16 vCPUs (AMD EPYC)."]}